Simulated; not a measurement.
{"formula": "Y2TaIr4Ge3", "space_group": "P-4m2", "property": "electric field gradients and quadrupole couplings", "method": {"name": "r²SCAN", "program": "dft", "known_error": "These runs use's own PAW data, which differ from the ground state's."}, "notes": ["The gradients are for atoms at rest. Vzz is the tensor's principal value of largest size. A coupling is the size of eQVzz/h, for the isotope's tabulated quadrupole moment Q (Stone, IAEA, INDC(NDS)-0833, 2021). A site's number counts its element's sites in the structure's order.", "Spin–orbit coupling is left out, which can move the gradients at and beside Ta and Ir. In our tests it moved some heavy elements' by next to nothing, and Bi's in Bi₂Se₃ by over half."], "caution": "Some of these results are doubtful; see the notes after them.", "structure": {"cell": {"a": 4.119, "c": 10.688}, "sites": [["Y", "2g", 0, 0.5, 0.2665], ["Ta", "1a", 0, 0, 0], ["Ir", "1c", 0.5, 0.5, 0.5], ["Ir", "1d", 0, 0, 0.5], ["Ir", "2g", 0, 0.5, 0.8582], ["Ge", "1b", 0.5, 0.5, 0], ["Ge", "2g", 0, 0.5, 0.6297]], "relaxed_in": "r²SCAN", "starting_structure": "a calculated one from the Alexandria database"}, "values": {"sites": {"Y": {"Vzz_1e21_V_per_m2": 2.03, "asymmetry": 0.94}, "Ta": {"Vzz_1e21_V_per_m2": 2.58, "asymmetry": 0.0, "isotope": "181Ta", "quadrupole_coupling_size_MHz": 198, "highest_NQR_line_MHz": 42.4}, "Ir1": {"Vzz_1e21_V_per_m2": 11.5, "asymmetry": 0.0, "Vzz_axis": "along c", "isotope": "191Ir", "quadrupole_coupling_size_MHz": 226, "highest_NQR_line_MHz": 113}, "Ir2": {"Vzz_1e21_V_per_m2": 11.7, "asymmetry": 0.0, "Vzz_axis": "along c", "isotope": "191Ir", "quadrupole_coupling_size_MHz": 231, "highest_NQR_line_MHz": 116}, "Ir3": {"Vzz_1e21_V_per_m2": 36.1, "asymmetry": 0.13, "Vzz_axis": "at right angles to c", "isotope": "191Ir", "quadrupole_coupling_size_MHz": 713, "highest_NQR_line_MHz": 357}, "Ge1": {"Vzz_1e21_V_per_m2": 2.51, "asymmetry": 0.0, "isotope": "73Ge", "quadrupole_coupling_size_MHz": 11.9, "highest_NQR_line_MHz": 1.98}, "Ge2": {"Vzz_1e21_V_per_m2": -6.01, "asymmetry": 0.14, "isotope": "73Ge", "quadrupole_coupling_size_MHz": 28.5, "highest_NQR_line_MHz": 4.74}}}, "ground_state": {"method": "r²SCAN", "program": "dft", "energy_above_hull_meV_per_atom": 59, "magnetic_order": "none"}, "notes_on_the_results": {"notes": ["By Löwdin's projections in the DFT code, Ir1's d orbitals hold 8.11 electrons, and dxy + dx²−y² − (dxz + dyz)/2 − dz² is −0.17, with z along the axis of Vzz; Ir2's d orbitals hold 8.09 electrons, and dxy + dx²−y² − (dxz + dyz)/2 − dz² is −0.11, with z along the axis of Vzz; Ir3's d orbitals hold 8.06 electrons, and dxy + dx²−y² − (dxz + dyz)/2 − dz² is +0.04, with z along the axis of Vzz. These counts move charge from anions to cations, so they compare only between sites with like neighbours, and to about 0.03 electron. A positive imbalance makes Vzz more positive, but uneven p orbitals, which aren't counted, often outweigh it.", "The gradient at Ir1, Ir2 and Ir3 is less sure than the known error says.", "At Y, Ta, Ge1 and Ge2, a coarser mesh of k-points may change the gradient by up to a quarter, or by 0.04 × 10²¹ V/m² where it is small.", "Where the asymmetry is near 1, Vzz's sign and axis say little."]}, "run_times": {"this_property": ["r²SCAN single point with electric field gradients (10 atoms, 2,250 k-points): 3.1 min on 4 vCPUs (Intel Xeon).", "r²SCAN single point with electric field gradients on a coarser k-mesh as a check (10 atoms, 968 k-points): 2.1 min on 4 vCPUs (Intel Xeon).", "r²SCAN single point (10 atoms, 486 k-points): 46 s on 4 vCPUs (AMD EPYC).", "Together these used 24 vCPU-minutes."]}}